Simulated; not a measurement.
{"step": "CH3CHCH2* → CH2CHCH2* + H*", "face": "Co(0001)", "about": "Part of a network of reactions for the thermal atomic layer deposition of Co on itself. The slab was cut from the crystal at rev-vdW-DF2's lattice (a = 2.478, c = 4.003 Å), and is 6.0 Å thick, with its lowest 50% of atoms held. It's a magnet in rev-vdW-DF2, with up to 1.7 μB on an atom, and the learned potentials that proposed its structures take no spin. In rev-vdW-DF2's tests of this slab with Cl, CO and an adatom, a finer k-mesh than the energies' moved an energy of adsorption by up to 0.02 eV (1.2%), a wider cell (where the site was the same) by 0.01 eV (0.7%), and more held layers by 0.02 eV (0.9%), where the percentages are of those energies' mean size. r²SCAN+rVV10 makes the clean slab a stronger magnet than rev-vdW-DF2 does (1.80 μB an atom against 1.67), and can stand apart on it: counted from CH₄ and H₂, it puts a C atom 0.67 eV higher, against at most 0.13 on the pure metals without spin.", "method": "Plane-wave PAW DFT in our DFT code. rev-vdW-DF2 made the structures and vibrations, from starts that learned potentials proposed, and r²SCAN+rVV10, optB88-vdW and RPBE are single points on those structures. optB88-vdW is close kin to rev-vdW-DF2, so their agreement shows little, and RPBE has no dispersion, so it binds large fragments too weakly. A star marks what is adsorbed. Each fragment is alone in its cell on a clean face, where a film that grows is crowded and rough. Energies are electronic, with no zero-point energy unless they say so. The slab is Co64, with its lowest 32 atoms held, in a cell of 0.85 nm² by 22.5 Å, with a dipole correction. Its k-mesh is 2×2 shifted for structures and 3×3 shifted for energies, which are extrapolated from a Gaussian smearing of 0.2 eV. Each energy had a search for lower electronic states. rev-vdW-DF2's also tested for a magnet, and the other methods have spin only where it found one. Wavenumbers are with the slab held still, so by the reduced mass the stretch of a bond to one of its atoms is too low, by up to about half where that atom is much the lighter. Reactants and products are each at their lowest found, and apart, from runs that aren't among those timed here. Free molecules and solids were relaxed in rev-vdW-DF2 too, in cells and meshes of their own, and each method has one cutoff for them and the slab. Atoms count as bonded within 1.22 times the sum of their covalent radii plus 0.1 Å, and hollows of different stacking aren't told apart.", "search": "The learned potential PET-MAD began 18 scans and 40 guesses with the bonds half made, and refined the lowest, which it also tried at 24 other places. Another learned potential climbed from 32 copies of the lowest tops. DFT tried 4 of the lowest paths, and a lower one may exist. Moves between sites and conformers are taken to be faster than the step. One calculator jumped between all these structures, which is the likely cause of any warning on its trajectory's energy.", "known_errors": ["Against 15 barriers of small molecules on Ru, Rh, Ir and NiAl, derived from measurements (three are those of functionals that match molecular beams, one of them RPBE), the mean absolute error was 0.41 eV (46% of the mean size) in rev-vdW-DF2, 0.50 (55%) in r²SCAN+rVV10, 0.35 (39%) in optB88-vdW and 0.16 (18%) in RPBE. On average rev-vdW-DF2 put the 7 from the gas 0.56 eV (77%) too low, the 5 splittings on the surface 0.29 eV (31%) too low and the 3 recombinations 0.28 eV (22%) too high. In rev-vdW-DF2, 29 differences between them of over 0.2 eV (0.87 on average) were 58% off, and 86% had the right sign. So rev-vdW-DF2 missed our pass mark (0.2 eV and 25%, with differences under 50% off and 85% right in sign). RPBE met it. Trends between faces are barely tested. No measured case had a halogen, a precursor or a large ligand, or was on Mo or a silicide.", "A random 162 steps were searched again on PET-MAD alone, about three times as hard and from another seed. In rev-vdW-DF2 its top was over 0.1 eV lower (about 14% of a typical barrier) in 24, and that much higher in 11. Only 10 of the lower ones were converged saddles that lead to the products, and those were at most 0.5 eV lower.", "As a test of the program alone, VASP made r²SCAN+rVV10 single points on the same structures for 1099 steps of smaller fragments without spin. Its barriers differed from our DFT code's by a mean 0.004 eV (0.6% of their mean size), and by at most 0.03."], "outcome": "The top is a saddle that was converged on DFT's forces, with a negative curvature along its mode. DFT relaxations from its two sides gave the structures before and after it. Those could stop at 0.05 eV/Å, so either may be a shelf and no true minimum.", "top_above_the_reactants_eV": {"rev-vdW-DF2": 0.53, "r²SCAN+rVV10": 0.69, "optB88-vdW": 0.6, "RPBE": 0.72, "range": "0.19 eV, 30% of their mean size (0.16 eV without RPBE)"}, "top_above_the_free_molecule_eV": {"rev-vdW-DF2": -0.62, "r²SCAN+rVV10": -0.66, "optB88-vdW": -0.46, "RPBE": 0.64, "range": "1.30 eV, 218% of their mean size (0.20 eV without RPBE)", "signs": "differ, but only by RPBE's"}, "reaction_energy_eV": {"rev-vdW-DF2": -0.35, "r²SCAN+rVV10": -0.56, "optB88-vdW": -0.21, "RPBE": -0.04, "range": "0.52 eV, 179% of their mean size (0.35 eV without RPBE)", "signs": "agree"}, "rates": {"about": "By transition-state theory, at kT/h over the highest in free energy of the top and the two sides, with no tunnelling, diffusion or count of equivalent paths. Where two fragments meet, a constant is per site, and is to be multiplied by both coverages. The adsorbate's atoms vibrate harmonically on a rigid slab, with imaginary modes and those under 50 cm⁻¹ raised to that, which understates the entropy of what is loosely bound.", "°C": [200, 300, 400], "forward": {"rev-vdW-DF2_zero_point_change_to_the_top_eV": -0.13, "rev-vdW-DF2_prefactor_over_the_top_at_300_°C_per_s": "5.9e+12", "log10_rate_constant_per_s": {"rev-vdW-DF2": [8.4, 9.2, 9.8], "r²SCAN+rVV10": [6.8, 7.9, 8.7], "optB88-vdW": [7.7, 8.7, 9.3], "RPBE": [6.5, 7.6, 8.4], "range": [1.9, 1.6, 1.4], "range_without_RPBE": [1.6, 1.3, 1.1]}}, "backward": {"rev-vdW-DF2_zero_point_change_to_the_top_eV": 0.02, "rev-vdW-DF2_prefactor_over_the_top_at_300_°C_per_s": "3.0e+13", "log10_rate_constant_per_s": {"rev-vdW-DF2": [3.9, 5.6, 6.8], "r²SCAN+rVV10": [0.0, 2.4, 4.1], "optB88-vdW": [4.6, 6.2, 7.3], "RPBE": [5.2, 6.7, 7.8], "range": [5.2, 4.3, 3.7], "range_without_RPBE": [4.6, 3.8, 3.2]}}, "from_the_gas": {"about": "Of an ideal gas that is trapped at every collision, and then either leaves or takes this step, on 15 sites a nm².", "collisions_per_site_and_s_at_10_Pa": [12000.0, 11000.0, 10000.0], "log10_chance_per_collision": {"rev-vdW-DF2": [0.0, 0.0, -0.1], "r²SCAN+rVV10": [0.0, 0.0, 0.0], "optB88-vdW": [0.0, -0.2, -0.5], "RPBE": [-10.4, -9.4, -8.6], "range": [10.4, 9.4, 8.6], "range_without_RPBE": [0.0, 0.2, 0.5]}}}, "in_rev-vdW-DF2": {"apart": {"CH3CHCH2*": "C to 3 Co; C to 1 Co", "CH2CHCH2*": "C to 3 Co (×2); C to 1 Co", "H*": "H to 3 Co"}, "along_the_path": {"before": {"eV_against_the_top_on_the_structures_mesh": -0.45, "parting_C6–H7_Å": 1.1, "bonded": "C to 2 Co (×2)"}, "top": {"eV_against_the_top_on_the_structures_mesh": 0.0, "parting_C6–H7_Å": 1.48, "bonded": "C to 1 Co (×2); C to 3 Co; H to 1 Co"}, "after": {"eV_against_the_top_on_the_structures_mesh": -0.35, "parting_C6–H7_Å": 2.31, "bonded": "C to 1 Co (×2); C to 2 Co; H to 3 Co"}}, "at_the_top": {"bonds_to_the_slab_Å": {"C1–Co(s)": [2.0], "C4–Co(s)": [2.24, 2.29, 2.3], "C6–Co(s)": [2.09], "H7–Co(s)": [1.58]}, "own_bonds_Å": {"C1–H2": 1.1, "C1–H3": 1.1, "C1–C4": 1.45, "C4–H5": 1.13, "C4–C6": 1.47, "C6–H8": 1.1, "C6–H9": 1.1}, "bader_charge_e": -0.38, "bader_charges_e": {"C1": -0.15, "H2": 0.03, "H3": 0.03, "C4": -0.19, "H5": 0.01, "C6": -0.12, "H7": -0.08, "H8": 0.04, "H9": 0.05}, "work_function_eV": {"clean": 5.21, "with_it": 4.34}, "d_band_centre_of_the_bonded_atoms_when_clean_eV": -1.39, "moment_of_the_cell_μB": {"clean": 106.89, "with_it": 105.24}, "largest_move_of_a_slab_atom_Å": 0.14, "wavenumbers_cm-1": "878i 89 107 145 284 347 402 424 527 654 849 884 904 973 1027 1094 1103 1180 1278 1402 1414 1658 2670 2977 2978 3050 3051", "structure_Å": "C1 0.00 0.00 2.06; H2 0.02 0.98 2.56; H3 0.80 -0.67 2.40; C4 -1.30 -0.60 1.83; H5 -1.33 -1.72 1.94; C6 -2.55 0.07 2.23; H7 -3.48 0.75 1.30; H8 -2.40 0.98 2.83; H9 -3.30 -0.60 2.67; Co(s) -0.04 0.17 0.07; Co(s) -1.32 -2.00 0.02; Co(s) -2.56 0.16 0.14"}}, "notes": ["No barrier was sought between the gas and its adsorbed state."], "run_times": ["a search for a fragment's poses with the learned potential PET-MAD (73 atoms): 361 s on 16 vCPUs (Intel Xeon).", "a search for a step's saddles with the learned potential PET-MAD (73 atoms): 2,319 s on 16 vCPUs (Intel Xeon).", "rev-vdW-DF2 search for a saddle and its ends in our DFT code, with the learned potential PET-MAD choosing the steps, 2 runs (73 atoms): 706 to 1,003 s each on 16 vCPUs (AMD EPYC).", "rev-vdW-DF2 relaxation of a slab in our DFT code (64 atoms): 82 s on 16 vCPUs (Intel Xeon).", "rev-vdW-DF2 single point on a slab in our DFT code, with a search for lower electronic states, 3 runs (64 to 73 atoms): 138 to 294 s each on 16 vCPUs (AMD EPYC, Intel Xeon).", "r²SCAN+rVV10 single point on a slab in our DFT code, with a search for lower electronic states, 2 runs (64 to 73 atoms): 241 to 982 s each on 16 vCPUs (AMD EPYC, Intel Xeon).", "optB88-vdW single point on a slab in our DFT code, with a search for lower electronic states, 2 runs (64 to 73 atoms): 277 to 463 s each on 16 vCPUs (Intel Xeon).", "RPBE single point on a slab in our DFT code, with a search for lower electronic states, 2 runs (64 to 73 atoms): 120 to 124 s each on 16 vCPUs (AMD EPYC).", "searches for saddles and their ends with a learned potential, and not DFT (73 atoms): 14 s on one shared H100.", "rev-vdW-DF2 force constants of an adsorbate by finite differences in our DFT code, 2 runs (73 atoms): 877 to 1,288 s each on 16 vCPUs (AMD EPYC, Intel Xeon)."]}